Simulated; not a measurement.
{"formula": "Sr2ZnP2", "space_group": "Ibam", "property": "point defect", "of": {"defect": "P vacancy"}, "method": {"name": "DD-RSH-CAM supercell at one k-point, with the atoms held where r²SCAN+rVV10 left them after a search in PBEsol, and corrected for its size", "program": "VASP 6.6.1, with our DFT code for the band gap and the permittivities, and pydefect 0.10.1 for the correction", "known_error": "Seven anion vacancies' levels were 0.2 eV from measured ones on average."}, "notes": ["Charges from +3 to +1 were calculated, in a supercell of 50 atoms whose images lie 11.6 Å apart. There, at one mean-value k-point, away from Γ, VASP relaxed seven defect structures with PBEsol, and then, with r²SCAN+rVV10, the best at each charge that the defect held. A relaxation stops, often at its first step in the second functional, once it is predicted to gain under 4 meV more in the first or 8 meV in the second, and that gain is counted. One that runs out of steps may have up to 50 meV left. The size correction (after Kumagai and Oba) uses a static permittivity of 14 to 21 by axis."], "caution": "Some of these results are doubtful; see the notes after them.", "structure": {"cell": {"a": 6.443, "b": 12.456, "c": 6.173}, "sites": [["Sr", "8j", 0.1912, 0.3594, 0], ["Zn", "4a", 0, 0, 0.25], ["P", "8j", 0.2089, 0.1109, 0]], "relaxed_in": "r²SCAN+rVV10", "starting_structure": "a calculated one from the Open Quantum Materials Database"}, "values": {"host_band_gap_eV": 1.62, "stable_charges": [2, 1, 0], "further_charges_may_be_stable": true, "transition_levels": [{"charges": "+2/+1", "above_valence_band_eV": 0.34, "below_conduction_band_eV": 1.27}, {"charges": "+1/0", "above_valence_band_eV": null, "below_conduction_band_eV": null}]}, "ground_state": {"method": "r²SCAN+rVV10", "program": "our DFT code", "energy_above_hull_meV_per_atom": 0, "magnetic_order": "none"}, "notes_on_the_results": {"notes": ["VASP then ran DD-RSH-CAM on three of the defect's structures and on the perfect cell, with the atoms held. Those are the states that were stable in r²SCAN or might become so, and the hybrid hasn't tested any other charge. The valence-band top is the perfect cell's highest level, moved by r²SCAN's step from its k-point to the true top, and the gap of 1.6 eV is DD-RSH-CAM's by our DFT code. DD-RSH-CAM's share of exact exchange falls from 100% at short range to 13% at long range, which is the inverse of the crystal's electronic permittivity, and is half way between at 0.4 Å.", "As the Fermi level rises through the gap, the defect's charge goes from +2 to +1, then 0. (+2/+1) lies 0.34 eV above the valence-band top and 1.27 eV below the conduction-band bottom. (+1/0) isn't settled: at a charge of 0, its electron might trap itself in so polar a crystal, and no distortion that would trap it was calculated. It isn't known whether the defect can turn negative.", "Counting from the valence-band top, the study from r²SCAN+rVV10's energies, in HSE06's gap of 1.4 eV, has (+2/+1) at 0.26 eV; (+1/0) not settled. That puts (+2/+1) 1.14 eV below HSE06's conduction-band bottom.", "At a charge of +2, with one unpaired electron, its 2 nearest Zn (at first 2.47 Å away) move about 0.1 Å outwards. At a charge of +1, its 2 nearest Zn (at first 2.47 Å away) move about 0.25 Å inwards.", "The remaining notes are on the crystal's structure and ground state.", "At its size, the gap in r²SCAN+rVV10 is typically 20 to 40% too narrow, by our tests, and can be under half the real one."]}, "run_times": {"this_property": ["Our DFT code, r²SCAN DFPT permittivity and Born charges with their ground state (10 atoms, 96 k-points, further k-points of its own for the field's response): 22 s on 16 vCPUs (AMD EPYC).", "Our DFT code, RPA@r²SCAN dielectric matrix at one q-point with its ground state (10 atoms, 4 k-points, 1,033 empty bands, 150 eV screening cutoff): 28 s on 16 vCPUs (Intel Xeon).", "Our DFT code, DD-RSH-CAM single point (10 atoms, 75 k-points): 58 s on 16 vCPUs (Intel Xeon).", "Our DFT code, DD-RSH-CAM's screened stand-in single point with band energies (10 atoms, 75 k-points, bands at 1 k-point): 54 s on 16 vCPUs (Intel Xeon).", "Our DFT code, r²SCAN single point, 2 runs (10 atoms): 10 s (36 k-points) and 14 s (147 k-points) on 4 vCPUs (AMD EPYC).", "Our DFT code, r²SCAN single point with band energies, 2 runs (10 atoms, 36 k-points): 8 s (bands at 8 k-points) and 21 s (bands at 63 k-points) on 4 vCPUs (AMD EPYC).", "Our DFT code, HSE06 single point with band energies (10 atoms, 75 k-points, bands at 1 k-point): 2.1 min on 16 vCPUs (Intel Xeon).", "Our DFT code, r²SCAN single point with band energies (10 atoms, 75 k-points, bands at 4 k-points): 10 s on 4 vCPUs (Intel Xeon).", "Our DFT code, r²SCAN DFPT Γ-point phonons, permittivity and Born charges with their ground state (10 atoms, 96 k-points, further k-points of its own for the field's response): 40 s on 16 vCPUs (Intel Xeon).", "pydefect, finite-size charge corrections, 13 runs: 1 to 2 s each on 4 vCPUs, summing to 23 s.", "Its runs, timed or not, include those on the perfect crystal, and the semilocal search for the defect's structures."]}}